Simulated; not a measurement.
{"formula": "ZrCu6Ga6", "space_group": "Immm", "property": "electric field gradients and quadrupole couplings", "method": {"name": "r²SCAN", "program": "dft", "known_error": "In our tests on 74 crystals, 83 quadrupole couplings of various elements lay typically 10% from the measured ones, and within 25% four times in five, though small ones can be far off."}, "notes": ["The gradients are for atoms at rest. Vzz is the tensor's principal value of largest size. A coupling is the size of eQVzz/h, for the isotope's tabulated quadrupole moment Q (Stone, IAEA, INDC(NDS)-0833, 2021). A site's number counts its element's sites in the structure's order."], "caution": "Some of these results are doubtful; see the notes after them.", "structure": {"cell": {"a": 5.124, "b": 8.285, "c": 8.51}, "sites": [["Zr", "2a", 0, 0, 0], ["Cu", "4h", 0, 0.2577, 0.5], ["Cu", "8k", 0.25, 0.25, 0.25], ["Ga", "4g", 0, 0.3457, 0], ["Ga", "4i", 0, 0, 0.3419], ["Ga", "4j", 0.5, 0, 0.173]], "relaxed_in": "r²SCAN", "starting_structure": "a calculated one from the Alexandria database"}, "values": {"sites": {"Zr": {"Vzz_1e21_V_per_m2": 1.7, "asymmetry": 0.69, "isotope": "91Zr", "quadrupole_coupling_size_MHz": 7.23, "highest_NQR_line_MHz": 2.01}, "Cu1": {"Vzz_1e21_V_per_m2": 2.49, "asymmetry": 0.74, "Vzz_axis": "along b", "isotope": "63Cu", "quadrupole_coupling_size_MHz": 13.3, "highest_NQR_line_MHz": 7.21}, "Cu2": {"Vzz_1e21_V_per_m2": 2.8, "asymmetry": 0.71, "Vzz_axis": "at 78° to its shortest bond (to Cu)", "isotope": "63Cu", "quadrupole_coupling_size_MHz": 14.9, "highest_NQR_line_MHz": 8.03}, "Ga1": {"Vzz_1e21_V_per_m2": -6.52, "asymmetry": 0.61, "isotope": "69Ga", "quadrupole_coupling_size_MHz": 27.0, "highest_NQR_line_MHz": 14.3}, "Ga2": {"Vzz_1e21_V_per_m2": 9.03, "asymmetry": 0.56, "isotope": "69Ga", "quadrupole_coupling_size_MHz": 37.3, "highest_NQR_line_MHz": 19.6}, "Ga3": {"Vzz_1e21_V_per_m2": 8.67, "asymmetry": 0.28, "isotope": "69Ga", "quadrupole_coupling_size_MHz": 35.8, "highest_NQR_line_MHz": 18.1}}}, "ground_state": {"method": "r²SCAN", "program": "dft", "energy_above_hull_meV_per_atom": 0, "magnetic_order": "none"}, "notes_on_the_results": {"notes": ["By Löwdin's projections, Cu1's d orbitals hold 9.71 electrons, and dxy + dx²−y² − (dxz + dyz)/2 − dz² is +0.03, with z along the axis of Vzz; Cu2's d orbitals hold 9.71 electrons, and dxy + dx²−y² − (dxz + dyz)/2 − dz² is +0.02, with z along the axis of Vzz. These counts move charge from anions to cations, so they compare only between sites with like neighbours, and to about 0.03 electron. A positive imbalance makes Vzz more positive, but uneven p orbitals, which aren't counted, often outweigh it.", "At Zr, Ga1, Ga2 and Ga3, a coarser mesh of k-points may change the gradient by up to a quarter, or by 0.04 × 10²¹ V/m² where it is small."]}, "run_times": {"this_property": ["r²SCAN single point with electric field gradients, 2 runs (13 atoms): 17 s (500 k-points) and 26 s (1,215 k-points) on 16 vCPUs (AMD EPYC).", "r²SCAN single point (13 atoms, 500 k-points): 16 s on 16 vCPUs (AMD EPYC).", "Together these used 16 vCPU-minutes."]}}